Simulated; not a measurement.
{"material": "amorphous C₈₈H₁₂ at 3.036 g/cm³", "nominal_atomic_percent": {"C": 88.0, "H": 12.0}, "how_its_cells_were_made": "Learned potentials (NEPs) cooled 6 melts of about 108 atoms (starting temperature 4000 K) at 8.8 K/ps, at the stated density. Of several coolings of each, the amorphous one of lowest energy was annealed by the learned potential PET-MAD. The amorphous ones were 3 from NEP89. VASP, in r²SCAN+rVV10 without spin, then relaxed each glass's atoms at 0 K. Springs hindered gas molecules from forming while it was hot. The density is an input. So fast a quench leaves far more dangling bonds than a real film has, and the composition may really crystallise or unmix.", "cell": "Number 2 of 3. One cell's values scatter about the glass's.", "atoms_in_the_cell": {"C": 94, "H": 12}, "structure": {"method": "A learned potential's quench, last relaxed in r²SCAN+rVV10 by our DFT code.", "cubic_cell_side_angstrom": 8.546, "positions_angstrom": {"C": [[0.32, 8.03, 0.78], [6.8, 5.8, 6.46], [1.99, 1.26, 4.61], [2.51, 3.33, 2.38], [5.38, 6.85, 4.03], [0.19, 8.55, 6.8], [6.9, 6.38, 0.32], [0.09, 0.24, 3.29], [3.18, 3.16, 5.97], [7.69, 6.68, 2.68], [6.66, 2.94, 1.51], [3.67, 4.92, 4.04], [6.1, 4.67, 3.17], [1.29, 5.14, 3.57], [7.52, 2.28, 6.04], [4.1, 3.62, 4.89], [2.45, 4.54, 3.24], [5.85, 8.02, 7.2], [0.89, 7.81, 7.92], [4.06, 6.37, 8.21], [5.84, 5.34, 0.94], [1.0, 6.35, 7.78], [8.44, 1.44, 7.01], [6.6, 0.06, 1.77], [7.38, 2.29, 2.66], [1.09, 5.77, 6.44], [2.64, 5.79, 6.32], [7.36, 2.8, 0.18], [7.52, 5.2, 2.63], [6.13, 0.74, 7.63], [7.49, 4.59, 6.99], [6.08, 2.87, 6.6], [3.3, 7.15, 7.19], [1.28, 2.41, 2.46], [4.47, 3.42, 0.75], [1.1, 3.49, 7.71], [0.28, 3.21, 0.38], [7.77, 0.05, 4.52], [1.0, 2.03, 1.03], [1.35, 2.09, 6.98], [6.51, 2.32, 3.87], [7.52, 6.0, 5.1], [6.58, 4.42, 1.83], [3.95, 0.46, 5.7], [3.35, 6.06, 5.02], [1.48, 1.11, 3.22], [2.4, 8.28, 7.84], [3.6, 6.21, 1.09], [5.47, 3.92, 5.48], [6.58, 3.69, 7.77], [2.75, 0.05, 4.88], [8.5, 0.92, 0.91], [2.28, 4.26, 8.26], [0.01, 7.98, 5.63], [6.7, 6.88, 7.49], [2.54, 7.14, 4.4], [4.74, 6.55, 5.39], [6.41, 3.81, 4.31], [5.19, 2.5, 1.45], [7.38, 7.36, 1.35], [4.92, 5.53, 3.23], [1.42, 7.54, 1.8], [3.22, 1.0, 1.51], [5.29, 0.18, 2.46], [0.1, 2.98, 3.14], [3.24, 8.04, 3.47], [7.71, 4.48, 4.69], [2.48, 1.88, 0.54], [0.35, 6.56, 5.36], [8.53, 4.45, 3.41], [6.92, 7.05, 4.06], [3.76, 1.64, 6.68], [4.53, 7.75, 6.37], [4.52, 5.1, 7.44], [2.18, 6.35, 1.28], [1.89, 2.36, 5.57], [2.97, 3.35, 0.79], [2.54, 1.3, 7.64], [4.68, 7.94, 3.33], [3.16, 4.49, 7.01], [4.68, 5.82, 1.8], [7.01, 1.35, 4.93], [8.09, 3.72, 5.85], [1.64, 5.62, 0.19], [0.42, 4.41, 6.77], [5.37, 5.35, 6.16], [1.2, 6.56, 4.09], [5.17, 1.83, 7.23], [2.39, 0.12, 2.4], [7.75, 0.9, 2.23], [7.56, 1.39, 8.26], [4.53, 1.25, 1.82], [5.33, 4.37, 8.45], [0.5, 7.31, 2.98]], "H": [[0.25, 2.62, 4.15], [4.91, 2.28, 8.16], [4.66, 0.84, 4.96], [3.33, 2.76, 2.78], [5.51, 2.03, 3.6], [6.29, 0.51, 0.85], [2.81, 8.19, 0.29], [4.92, 6.97, 8.42], [6.15, 0.92, 5.4], [0.32, 4.1, 1.01], [4.18, 2.81, 4.17], [7.74, 5.7, 0.25]]}}, "density": {"method": "It's an input.", "g_per_cm3": 3.04}, "pressure": {"method": "The static pressure at that density, in r²SCAN+rVV10 by our DFT code.", "known_error": "It was within 1.5 GPa of VASP's in 19 films. It depends on the quench, and isn't a prediction of a deposited film's stress.", "gpa": 8.8}, "thermal_conductivity": {"method": "Calculated by the harmonic theory of Allen and Feldman, in r²SCAN+rVV10 without spin, by our plane-wave PAW DFT code. That relaxed the cell's atoms again at its volume, to 0.003 eV/Å, and found its force constants by perturbation theory, at 500 eV and the k-point (¼, ¼, ¼). They were interpolated to 4×4×4 wavevectors. The long-ranged forces of the Born charges are left out in this cell, where the filled and empty levels at that k-point, which may be a defect's, lie within 0.5 eV, and the levels there are smeared by 0.05 eV. A mode's diffusivity sums its couplings to the others by the heat flux, and we gave that sum's delta function a Gaussian's standard deviation of 3.1 meV, which is four spacings of the lower half of the modes. The modes have Bose–Einstein statistics, and the structure is frozen at every temperature. Anharmonicity, the long free paths of sound waves, any electrons' heat and a film's interfaces are left out.", "known_error": "It failed its check, and can read far too low. For 17 films of silicon nitride, silicon and carbon at room temperature, it gave a median 0.7 of the measured value, and 0.4 to 1.0 for eight in ten. It told them apart no better than one constant does. Hydrogenated silicon came out at a third of the measured value, and a bulk diamond-like carbon at under a tenth. Three carbon films read 0.8 to 1.5 at room temperature, and 0.4 to 0.9 at 100 K.", "cautions": ["Some of these results are doubtful; see the notes after them."], "at_300_k_w_per_m_k": 2.36, "along_x_y_and_z_at_300_k_w_per_m_k": [2.32, 2.46, 2.3], "by_temperature_w_per_m_k": {"100 K": 0.472, "150 K": 0.948, "200 K": 1.45, "250 K": 1.93, "300 K": 2.36, "400 K": 3.03, "500 K": 3.48, "600 K": 3.79}, "notes_on_the_results": {"cautions": ["In this cell, halving or doubling the Gaussian changes the value at 300 K by 20%.", "In this cell, halving or doubling the Gaussian changes the value at 100 K by 58%."]}}, "notes_on_the_results": {"remarks": ["3 of the 6 melts ended with crystallites or stacked layers, and are left out."]}, "run_times": ["r²SCAN+rVV10 relaxation, perturbation theory and Allen–Feldman sums in our DFT code (106 atoms): 263 s on 16 vCPUs (AMD EPYC)."]}